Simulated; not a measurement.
{"material": "ZnO with Mg on 33.3% of the cation sites, as a (0001) film at -3% biaxial strain", "series": ["ZnO with n Mg on cation sites, in a cell of 48 formula units, as a film at -3% strain: the number n changes", "ZnO with 16 Mg on cation sites, in a cell of 48 formula units, as a film: the strain changes"], "method": "Plane-wave PAW DFT in our DFT code, with static nuclei, in a neutral periodic cell of 48 formula units, Zn32Mg16O48. Structures were searched with the learned potential PET-MAD, which also proposed the steps, and relaxed on r²SCAN+rVV10's forces at the k-point (¼, ¼, ¼). Values in r²SCAN, PBEsol and LDA are each relaxed again in that functional, on its own lattice, and HSE06's are single points on the r²SCAN+rVV10 structures. Energies, gaps and charges are taken on four k-points that include Γ, after a search for lower electronic states, which also tries spin in the main method, and in the others if the gap is narrow. A gap is between the last filled and the first empty level there, a defect's included. The smooth cutoff is centred at 570 eV, or 510 eV in HSE06. The film is a bulk cell with no surfaces, whose plane is held at this strain from the same composition's stress-free wurtzite phase (positive is tensile). Its height is free. The cations are in one fixed quasi-random arrangement. Coordinations are Hoppe's effective ones, with their weighted bond lengths. The layered structure is the wurtzite's own cell, relaxed with each column's mean buckling held at zero, so it needn't be a minimum. Two cells' levels are lined up by the mean electrostatic potential at their O atoms. There is no vibrational, surface or interface energy.", "known_errors": ["The checks against measurements give mean differences, for r²SCAN+rVV10 unless another method is named. Our marks were set beforehand. A value's is in brackets, and changes between compositions or stresses have to be within 50% of their size, with 80% going the right way.", "The lattice constant a, against AlScN and GaScN films: 0.8% off on 13 values (mark 1%); the changes are 31% off; 9 of 9 go the right way. This met our marks.", "The ratio c/a, against AlScN, AlBN, GaScN and ZnMgO films: 0.9% off on 20 values (mark 1.5%); the changes are 33% off; 12 of 12 go the right way. This met our marks.", "The HSE06 gap, against AlScN, AlBN, AlYN and ZnMgO films: 12% off on 13 values (mark 10%); the changes are 39% off; 7 of 8 go the right way. This missed our marks.", "The dopant's share past which rock salt is lower than wurtzite, against where it first appears in films: 33% off on 4 values (mark 25%). This missed our marks. It's 49% against 35 to 40% in AlScN, 37% against 58% in ZnMgO, and 19% against 30% in AlCrN.", "Other dopants weren't checked, nor the effects of vacancies or strain.", "VASP's r²SCAN+rVV10 differs by 1% on 7 energies (of 339 meV per formula unit on average).", "In undoped crystals, on 33 energies (of 350 meV per formula unit on average), the differences from the RPA are 3% for r²SCAN+rVV10, 5% for r²SCAN, 9% for PBEsol, 6% for LDA and 4% for HSE06.", "A doped cell's stress-free phases are searched twice, the second time harder. So a lower form may remain.", "Another quasi-random arrangement of the dopants changed 36 energies between phases by 5% on average, and 27 meV per formula unit at most."], "energy_over_the_wurtzite_phase_meV_per_formula_unit": {"layered hexagonal (held flat)": {"r²SCAN+rVV10": 361.4, "r²SCAN": 349.6, "PBEsol": 328.1, "LDA": 356.4, "HSE06": 361.0, "methods_agree_on_the_sign": "yes"}}, "lowest_of_these": {"r²SCAN+rVV10": "wurtzite", "r²SCAN": "wurtzite", "PBEsol": "wurtzite", "LDA": "wurtzite", "HSE06": "wurtzite"}, "changes": {"from": "ZnO with Mg on 33.3% of the cation sites, as a (0001) film at 0% biaxial strain", "the layered hexagonal (held flat) phase's energy over the wurtzite phase's, in meV per formula unit": {"r²SCAN+rVV10": 160.3, "r²SCAN": 145.5, "PBEsol": 129.4, "LDA": 145.2, "HSE06": 123.9, "methods_agree_on_the_sign": "yes"}, "the wurtzite phase's gap, in eV": {"r²SCAN+rVV10": -0.04, "r²SCAN": -0.03, "PBEsol": -0.04, "LDA": -0.04, "HSE06": -0.03, "methods_agree_on_the_sign": "too close to tell"}, "the wurtzite phase's last filled and first empty levels, in eV": {"HSE06": [0.12, 0.1]}}, "phases": {"wurtzite": {"search": "PET-MAD relaxed 17 starts, of which 17 kept this phase, and r²SCAN+rVV10 refined 1.", "r²SCAN+rVV10": {"a_A": 3.142, "c_A": 5.315, "c_over_a": 1.692, "mean_u": 0.3678, "least_and_most_buckling_of_a_column_A": [0.7, 0.71], "volume_per_cation_site_A3": 22.72, "by_element": {"Zn": {"coordination": 4.0, "bond_A": 1.952, "bader_charge_e": 1.27}, "Mg": {"coordination": 4.0, "bond_A": 1.939, "bader_charge_e": 1.73}, "O": {"coordination": 4.0, "bond_A": 1.948, "bader_charge_e": -1.43}}, "mean_stress_in_the_plane_GPa": -6.9}, "r²SCAN": {"a_A": 3.15, "c_A": 5.326}, "PBEsol": {"a_A": 3.147, "c_A": 5.333}, "LDA": {"a_A": 3.108, "c_A": 5.275}, "gap_eV": {"r²SCAN+rVV10": 1.99, "r²SCAN": 2.04, "PBEsol": 1.44, "LDA": 1.55, "HSE06": 3.31}}, "layered hexagonal (held flat)": {"r²SCAN+rVV10": {"a_A": 3.142, "c_A": 5.473, "c_over_a": 1.742, "mean_u": 0.5, "least_and_most_buckling_of_a_column_A": [0.0, 0.0], "volume_per_cation_site_A3": 23.39, "by_element": {"Zn": {"coordination": 3.2, "bond_A": 1.878, "bader_charge_e": 1.25}, "Mg": {"coordination": 4.1, "bond_A": 1.941, "bader_charge_e": 1.74}, "O": {"coordination": 3.5, "bond_A": 1.897, "bader_charge_e": -1.41}}, "mean_stress_in_the_plane_GPa": -13.2}, "r²SCAN": {"a_A": 3.15, "c_A": 5.543}, "PBEsol": {"a_A": 3.147, "c_A": 5.583}, "LDA": {"a_A": 3.108, "c_A": 5.466}, "gap_eV": {"r²SCAN+rVV10": 1.8, "r²SCAN": 1.86, "PBEsol": 1.34, "LDA": 1.41, "HSE06": 3.09}, "last_filled_and_first_empty_levels'_shifts_from_the_wurtzite_phase_eV": {"HSE06": [-0.02, -0.24]}}}, "r²SCAN+rVV10_structure_of_the_wurtzite_phase": {"cell_A": [[9.425, 0.0, 0.0], [0.0, 10.883, 0.0], [0.0, 0.0, 10.631]], "fractional_positions": {"Zn": "0.0002 0.0000 0.9982; 0.1691 0.2490 0.9997; 0.0000 0.1654 0.2487; 0.9999 0.0002 0.4992; 0.1657 0.2519 0.5000; 0.9999 0.1681 0.7493; 0.1693 0.4172 0.7506; 0.9992 0.6657 0.2488; 0.1663 0.9161 0.2515; 0.9993 0.4986 0.5001; 0.0008 0.6672 0.7523; 0.1667 0.9160 0.7503; 0.3338 0.1663 0.2520; 0.5006 0.4161 0.2512; 0.5010 0.2502 0.5020; 0.3357 0.5011 0.0022; 0.4988 0.7505 0.0007; 0.5006 0.9173 0.2503; 0.4993 0.7491 0.5002; 0.4992 0.9160 0.7515; 0.8323 0.2493 0.9997; 0.6663 0.1652 0.2504; 0.6668 0.9986 0.5008; 0.8329 0.2502 0.5001; 0.6665 0.1674 0.7510; 0.8338 0.4176 0.7513; 0.6644 0.5001 0.0011; 0.8333 0.9155 0.2496; 0.6687 0.5003 0.5006; 0.8320 0.7486 0.5005; 0.6670 0.6676 0.7506; 0.8343 0.9176 0.7505", "Mg": "0.1665 0.4160 0.2486; 0.0004 0.4989 0.9988; 0.1659 0.7500 0.9996; 0.1642 0.7501 0.4993; 0.3318 0.0008 0.9993; 0.4993 0.2521 0.9994; 0.3333 0.0002 0.4994; 0.3329 0.1655 0.7495; 0.5009 0.4177 0.7488; 0.3333 0.6682 0.2506; 0.3332 0.5000 0.4999; 0.3327 0.6665 0.7500; 0.6680 0.0002 0.9977; 0.8329 0.4160 0.2480; 0.8342 0.7499 0.9977; 0.6668 0.6679 0.2484", "O": "0.0001 0.9990 0.1826; 0.1672 0.2499 0.1839; 0.9998 0.1669 0.4329; 0.1676 0.4177 0.4323; 0.0005 0.0009 0.6833; 0.1679 0.2501 0.6841; 0.0003 0.1673 0.9333; 0.1677 0.4170 0.9350; 0.9999 0.4977 0.1826; 0.1672 0.7494 0.1833; 0.9993 0.6661 0.4334; 0.1675 0.9163 0.4352; 0.0011 0.5000 0.6844; 0.1673 0.7493 0.6831; 0.0003 0.6657 0.9362; 0.1675 0.9159 0.9345; 0.3330 0.0000 0.1831; 0.5000 0.2499 0.1829; 0.3335 0.1666 0.4357; 0.5000 0.4171 0.4356; 0.3333 0.0003 0.6830; 0.4986 0.2508 0.6863; 0.3356 0.1661 0.9330; 0.4997 0.4168 0.9323; 0.3329 0.5011 0.1866; 0.4997 0.7497 0.1851; 0.3306 0.6663 0.4345; 0.4990 0.9167 0.4344; 0.3355 0.5011 0.6834; 0.4990 0.7495 0.6846; 0.3318 0.6676 0.9336; 0.4995 0.9183 0.9357; 0.6671 0.9995 0.1814; 0.8329 0.2497 0.1839; 0.6664 0.1657 0.4341; 0.8334 0.4161 0.4315; 0.6664 0.0001 0.6847; 0.8327 0.2508 0.6837; 0.6646 0.1667 0.9351; 0.8332 0.4171 0.9351; 0.6672 0.5009 0.1852; 0.8326 0.7492 0.1813; 0.6658 0.6666 0.4319; 0.8333 0.9158 0.4334; 0.6671 0.5006 0.6843; 0.8341 0.7504 0.6843; 0.6668 0.6675 0.9348; 0.8330 0.9160 0.9341"}}, "run_times": ["one phase's search with PET-MAD, and its r²SCAN+rVV10 relaxations in our DFT code (96 atoms): 125 s on 4 vCPUs (AMD EPYC).", "one phase's search with PET-MAD, and its r²SCAN+rVV10 relaxations in our DFT code (96 atoms): 111 s on 8 vCPUs (AMD EPYC).", "one phase's r²SCAN+rVV10 relaxations in our DFT code as a clamped film, with starts and steps from PET-MAD (96 atoms): 104 s on 8 vCPUs (AMD EPYC).", "one route's r²SCAN+rVV10 relaxations and elastic bands in our DFT code, with starts and steps from PET-MAD (96 atoms): 2,933 s on 8 vCPUs (AMD EPYC).", "r²SCAN+rVV10 single points in our DFT code, with a search for lower electronic states and Bader charges (96 atoms): 316 s on 16 vCPUs (AMD EPYC).", "the phases, bands and saddle relaxed again in r²SCAN, in our DFT code, with steps from PET-MAD (96 atoms): 4,014 s on 8 vCPUs (Intel Xeon).", "r²SCAN single points in our DFT code, with a search for lower electronic states (96 atoms): 143 s on 8 vCPUs (Intel Xeon).", "the phases, bands and saddle relaxed again in PBEsol, in our DFT code, with steps from PET-MAD (96 atoms): 700 s on 8 vCPUs (AMD EPYC).", "PBEsol single points in our DFT code, with a search for lower electronic states (96 atoms): 70 s on 16 vCPUs (Intel Xeon).", "the phases, bands and saddle relaxed again in LDA, in our DFT code, with steps from PET-MAD (96 atoms): 1,504 s on 8 vCPUs (Intel Xeon).", "LDA single points in our DFT code, with a search for lower electronic states (96 atoms): 64 s on 16 vCPUs (Intel Xeon).", "HSE06 single points in our DFT code, with a search for lower electronic states (96 atoms): 31 s on one H100."]}